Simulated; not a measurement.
{"what": "The passage of one Sn atom through monolayer 1H-MoS₂ with two neighbouring S vacancies in the upper face.", "series": ["Metals through monolayer 1H-MoS₂ with two neighbouring S vacancies in the upper face (the metal changes)", "Sn through openings in monolayer 1H-MoS₂ (the opening changes)"], "method": "Plane-wave PAW DFT in our DFT code, with a smooth cutoff about 450 eV, Gaussian smearing of 0.01 eV, a dipole correction and a search for lower electronic states at each minimum and top. Structures, and every value that names no other method, are from r²SCAN+rVV10 on Γ alone, at its own lattice constant. The values of HSE06+rVV10, rev-vdW-DF2, RPBE are single points at those structures, and not their own minima or saddles. HSE06's rVV10 has our DFT code's own fitted damping. RPBE has no dispersion. Each value under energies includes the change that r²SCAN+rVV10 gave on a Γ-centred 3×3 k-mesh. The periodic cell is neutral, with one guest, and the sheet free-standing, with no substrate, metal film or field. Energies are static, with no zero-point or thermal terms, and with collinear spin and no spin–orbit coupling.", "search": "The learned potential PET-MAD-S 1.6 proposed the structures: it dropped the atom on up to ten spots of each face (or of one, where they're alike) and put it at 16 random places in the sheet, all within 2.3 Å of the defect's middle, and relaxed 14 ways through, of which 3 had their minima relaxed in DFT. The minima and tops given here were then relaxed in r²SCAN+rVV10, with every atom free and the cell fixed, the tops by a climbing elastic band. The atom was also dropped into the widest channel in r²SCAN+rVV10 itself. The path is the lowest over all those hops, which may be joined through copies by symmetry. Hops that looked far lower than the highest weren't climbed. No path was tried on which the atom stays behind in place of one of the sheet's, so a lower route may exist.", "lab_check": "The barriers are unchecked, as we found no measured one for a metal's passage through a known opening. Against related measurements, mostly on supported sheets or bulk crystals, r²SCAN+rVV10 missed two of our marks. Taking a top under the free atom's energy plus 0.3 eV as passable, it gave 4 of 5 reported outcomes (3 of them inferred with DFT's help), but not the only one that was blocked, Au at bilayer silica. For K on graphene it gave a binding 46% (0.46 eV) stronger, and a height just over 7% lower, than those on graphite, against marks of 25% and 7%. It met our marks on 6 bond lengths in graphene's holes (1.2% off on average; 4 are EXAFS fits of N-doped carbon powders) and on adatoms' sites and magnetism (5 of 6 right, but not Co's site).", "known_errors": "The search can miss a lower path or minimum. A second one, with other random starts and twice the effort, moved 5 of 58 random cases' barriers by over 0.1 eV: one down by 0.4 eV (53%), and four up by 8 to 14%. Another learned potential led DFT to a barrier over 0.1 eV lower in 2 of 27 (by 4 to 5%), and to such a deeper minimum in 1 of 28 (by 7% of its binding). Cells about twice as large moved 10 barriers by 0.05 eV on average (1.5% of their mean, but 45% of the smallest), and their binding energies by up to 7%, though the cases that depend most on the k-mesh weren't among them. In 4 cases VASP, on the same structures, differed by up to 0.02 eV in the barrier (at most 8%) and up to 0.13 eV in the binding energy (29% of that one).", "definitions": "A minimum counts if the guest has pulled none of the sheet's atoms from its place and lies within 3.1 Å of the defect's axis, or else only where no other was found. A landing is the lowest such one that an atom dropped from that side relaxed into, which can lie within the sheet, or at which the proposed paths stopped at over 2.1 Å from the middle on that side, if the way from there has the same top. A barrier is the path's top over that landing, so it leaves out the energy to get away again afterwards. The binding energy is the free atom's and the empty sheet's, less that of the deepest minimum that counts, which needn't lie on the path. A height is over the sheet's middle plane, as that lies about the atom. The solid metal is β-Sn.", "empty_sheet": {"cell": "Mo27S52", "unstrained_lattice_constant_A": 3.172, "faces_are_alike": false, "widest_straight_channel_radius_to_the_nuclei_A": 1.65, "cell_moment_muB": {"r²SCAN+rVV10": 0.0, "HSE06+rVV10": 0.0, "rev-vdW-DF2": 0.0, "RPBE": 0.0}, "highest_filled_and_lowest_empty_level_from_the_upper_vacuum_eV": {"r²SCAN+rVV10": [-6.02, -4.98], "HSE06+rVV10": [-6.29, -4.82]}, "about": "This is the lowest form that was found from starts near the plain cut. One whose atoms have hopped to other sites could be lower.", "largest_move_as_the_opening_relaxed_A": 0.29}, "free_atom_moment_muB": {"r²SCAN+rVV10": 2.0, "HSE06+rVV10": 2.0, "rev-vdW-DF2": 2.0, "RPBE": 2.0}, "outcome": "In r²SCAN+rVV10 the cell's moment is 2 μB at the upper landing and 0 at the top, so the barrier assumes that the spin changes freely on the way.", "energies": {"barrier_from_above_eV": {"r²SCAN+rVV10": 5.21, "HSE06+rVV10": 5.35, "rev-vdW-DF2": 5.1, "RPBE": 5.05}, "barrier_from_below_eV": {"r²SCAN+rVV10": 3.78, "HSE06+rVV10": 3.79, "rev-vdW-DF2": 3.78, "RPBE": 3.82}, "binding_energy_eV": {"r²SCAN+rVV10": 3.41, "HSE06+rVV10": 3.79, "rev-vdW-DF2": 3.32, "RPBE": 2.5}, "top_over_the_free_atom_eV": {"r²SCAN+rVV10": 1.8, "HSE06+rVV10": 1.56, "rev-vdW-DF2": 1.79, "RPBE": 2.54}, "deepest_minimum_over_the_solid_metal_eV": {"r²SCAN+rVV10": -0.02}, "top_over_the_solid_metal_eV": {"r²SCAN+rVV10": 5.19}, "deepest_minimum_over_an_adatom_on_the_perfect_sheet_eV": {"r²SCAN+rVV10": -2.23, "HSE06+rVV10": -2.64, "rev-vdW-DF2": -2.11, "RPBE": -1.87}, "top_over_an_adatom_on_the_perfect_sheet_eV": {"r²SCAN+rVV10": 2.99, "HSE06+rVV10": 2.71, "rev-vdW-DF2": 2.99, "RPBE": 3.18}}, "agreement": {"barrier_from_above": "The 4 functionals span 0.30 eV (6% of r²SCAN+rVV10's value), and agree on the sign.", "binding_energy": "The 4 functionals span 1.29 eV (38% of r²SCAN+rVV10's value), and agree on the sign.", "top_over_the_free_atom": "The 4 functionals span 0.98 eV (54% of r²SCAN+rVV10's value), and agree on the sign."}, "rates": {"about": "log₁₀ of the passages a second of an atom at the upper landing, by Arrhenius's law with an assumed, and not calculated, attempt frequency of 10¹³ per second. It leaves out getting away on the far side, and the atom's leaving by easier ways.", "at_100_C": {"r²SCAN+rVV10": -57.4, "HSE06+rVV10": -59.3, "rev-vdW-DF2": -55.9, "RPBE": -55.2, "spread_in_decades": 4.1}, "at_400_C": {"r²SCAN+rVV10": -26.0, "HSE06+rVV10": -27.1, "rev-vdW-DF2": -25.2, "RPBE": -24.8, "spread_in_decades": 2.2}}, "landing_from_above": {"height_A": 2.35, "nearest_neighbours_A": {"Mo": [2.94, 2.95, 3.08]}, "guest_hirshfeld_moment_muB": 0.27, "guest_bader_charge_e": 0.48, "largest_move_of_a_sheet_atom_A": 0.13, "cell_moment_muB": {"r²SCAN+rVV10": 2.0, "HSE06+rVV10": 2.0, "rev-vdW-DF2": 2.0, "RPBE": 2.0}, "highest_filled_and_lowest_empty_level_from_the_upper_vacuum_eV": {"r²SCAN+rVV10": [-5.62, -5.08], "HSE06+rVV10": [-5.94, -4.93]}}, "landing_from_below": {"height_A": -3.31, "nearest_neighbours_A": {"S": [2.57, 2.57, 2.62], "Mo": [3.27]}, "guest_hirshfeld_moment_muB": 0.0, "guest_bader_charge_e": 1.07, "largest_move_of_a_sheet_atom_A": 0.17, "cell_moment_muB": {"r²SCAN+rVV10": 0.0, "HSE06+rVV10": 0.0, "rev-vdW-DF2": 0.0, "RPBE": 0.0}, "highest_filled_and_lowest_empty_level_from_the_upper_vacuum_eV": {"r²SCAN+rVV10": [-5.39, -4.83], "HSE06+rVV10": [-5.8, -4.7]}}, "top_of_the_path": {"height_A": -2.16, "nearest_neighbours_A": {"S": [2.35, 2.37, 2.46], "Mo": [2.68]}, "guest_hirshfeld_moment_muB": 0.0, "guest_bader_charge_e": 1.06, "sheet_bonds_opened": ["Mo–S from 2.35 to 3.73 Å", "Mo–S from 2.37 to 3.59 Å"], "largest_move_of_a_sheet_atom_A": 0.9, "cell_moment_muB": {"r²SCAN+rVV10": 0.0, "HSE06+rVV10": 0.0, "rev-vdW-DF2": 0.0, "RPBE": 0.0}, "highest_filled_and_lowest_empty_level_from_the_upper_vacuum_eV": {"r²SCAN+rVV10": [-5.75, -5.3], "HSE06+rVV10": [-6.03, -5.2]}, "energy_of_bending_the_sheet_alone_eV": 5.92}, "path": {"about": "From above to below, in r²SCAN+rVV10, without the finer mesh. Energies count from the landing from above, and the images' include the smearing's entropy.", "steps": [{"minimum_eV": 0.0, "height_A": 2.35, "nearest_neighbours_A": {"Mo": [2.94, 2.95, 3.08]}}, {"hop": "climbed", "top_eV": 5.21, "images_height_A": [2.35, 1.61, 1.01, 0.36, -0.49, -1.12, -2.16, -2.96, -3.31], "images_eV": [0.0, 1.75, 3.84, 4.6, 4.32, 4.54, 5.21, 2.91, 1.43], "images_cell_moment_muB": [2.0, 0.0, 0.0, 0.0, 0.0, 0.0, 0.0, 0.0, 0.0], "its_dips_relaxed": [{"minimum_eV": 4.3, "height_A": -0.64, "nearest_neighbours_A": {"S": [2.35, 2.42], "Mo": [2.54, 2.7, 2.87, 2.99]}}]}, {"minimum_eV": 1.43, "height_A": -3.31, "nearest_neighbours_A": {"S": [2.57, 2.57, 2.62], "Mo": [3.27]}}], "crosses_this_far_from_the_axis_A": 1.2, "higher_paths_tops_eV": [5.96, 6.38]}, "structures": {"about": "Cartesian positions in Å, from r²SCAN+rVV10, of the guest and of 24 of the sheet's atoms about its way.", "cell": [[14.276, 8.242, 0.0], [-14.276, 8.242, 0.0], [0.0, 0.0, 17.0]], "empty": ["Mo 2.29 -0.49 -0.14", "S 3.82 -1.36 1.50", "S 3.97 -1.36 -1.61", "S -3.85 1.38 1.53", "S -3.96 1.39 -1.58", "Mo -0.72 -0.41 -0.17", "S 0.77 -1.40 -1.71", "Mo -2.32 2.27 -0.09", "S -0.82 1.36 -1.71", "S -2.33 4.05 1.52", "S -2.41 4.12 -1.60", "Mo 0.72 2.22 -0.14", "S 2.13 1.23 1.49", "S 2.38 1.37 -1.64", "S 0.73 3.99 1.50", "S 0.81 4.11 -1.61", "Mo -2.32 -3.16 -0.01", "S -0.73 -4.03 1.53", "S -0.78 -4.13 -1.58", "Mo 0.80 -3.15 -0.09", "S 2.34 -4.04 1.52", "Mo -3.89 -0.43 -0.01", "S -2.17 -1.25 1.49", "S -2.34 -1.35 -1.62"], "landing_from_above": ["Sn -0.64 1.22 2.25", "Mo 2.30 -0.48 -0.11", "S 3.84 -1.37 1.51", "S 3.96 -1.36 -1.59", "S -3.89 1.37 1.55", "S -3.98 1.37 -1.57", "Mo -0.73 -0.49 -0.16", "S 0.80 -1.39 -1.70", "Mo -2.36 2.28 -0.07", "S -0.81 1.35 -1.64", "S -2.35 4.07 1.55", "S -2.39 4.13 -1.58", "Mo 0.78 2.24 -0.12", "S 2.25 1.27 1.52", "S 2.41 1.36 -1.62", "S 0.76 4.03 1.52", "S 0.80 4.13 -1.59", "Mo -2.34 -3.17 -0.02", "S -0.74 -4.03 1.52", "S -0.78 -4.13 -1.59", "Mo 0.79 -3.14 -0.09", "S 2.33 -4.04 1.52", "Mo -3.92 -0.45 0.00", "S -2.24 -1.32 1.51", "S -2.38 -1.37 -1.63"], "landing_from_below": ["Sn -0.78 -0.45 -3.45", "Mo 2.34 -0.34 -0.20", "S 3.80 -1.31 1.46", "S 4.00 -1.36 -1.61", "S -3.87 1.36 1.54", "S -4.01 1.40 -1.60", "Mo -0.80 -0.46 -0.19", "S 0.84 -1.39 -1.69", "Mo -2.38 2.22 -0.11", "S -0.78 1.43 -1.69", "S -2.33 4.00 1.51", "S -2.41 4.12 -1.58", "Mo 0.87 2.20 -0.20", "S 2.24 1.29 1.51", "S 2.49 1.44 -1.72", "S 0.77 3.95 1.47", "S 0.82 4.14 -1.61", "Mo -2.34 -3.20 -0.03", "S -0.76 -4.03 1.54", "S -0.80 -4.17 -1.60", "Mo 0.73 -3.18 -0.11", "S 2.30 -4.02 1.51", "Mo -3.94 -0.43 -0.03", "S -2.20 -1.27 1.49", "S -2.43 -1.40 -1.66"], "top_of_the_path": ["Sn -1.02 -0.25 -2.34", "Mo 2.39 -0.43 -0.20", "S 3.82 -1.34 1.51", "S 4.09 -1.40 -1.60", "S -3.74 1.38 1.39", "S -4.02 1.41 -1.67", "Mo -0.21 -0.69 0.18", "S 1.00 -1.53 -1.75", "Mo -2.30 2.37 -0.29", "S -0.81 2.09 -2.24", "S -2.30 4.00 1.45", "S -2.48 4.28 -1.66", "Mo 0.69 2.32 -0.29", "S 2.01 1.25 1.42", "S 2.44 1.43 -1.70", "S 0.69 3.97 1.44", "S 0.87 4.26 -1.65", "Mo -2.36 -3.22 -0.09", "S -0.77 -4.04 1.50", "S -0.79 -4.22 -1.63", "Mo 0.77 -3.24 -0.13", "S 2.30 -4.04 1.53", "Mo -3.93 -0.44 -0.14", "S -2.17 -1.31 1.36", "S -2.87 -1.70 -2.00"]}, "run_times": ["relaxation with r²SCAN+rVV10 in our DFT code (3 atoms): 6 s on 8 vCPUs (AMD EPYC).", "starting structures, relaxed by the learned potential PET-MAD-S 1.6 (79 atoms): 52 s on 4 vCPUs (AMD EPYC).", "r²SCAN+rVV10 relaxations in our DFT code, with searches for lower electronic states, 28 runs (79 to 80 atoms): 93 to 636 s each on 16 vCPUs (AMD EPYC).", "a search for resting places and paths, by the learned potential PET-MAD-S 1.6 (80 atoms): 1,218 s on 8 vCPUs (Intel Xeon).", "r²SCAN+rVV10 climbing elastic band in our DFT code, with a search for lower electronic states at its top, 3 runs (80 atoms): 1,501 to 3,821 s each on 16 vCPUs (AMD EPYC).", "single points in our DFT code, with searches for lower electronic states, by r²SCAN+rVV10, rev-vdW-DF2, RPBE, 5 runs (1 to 80 atoms): 136 to 772 s each on 16 vCPUs (AMD EPYC).", "HSE06+rVV10 single point in our DFT code, started from r²SCAN+rVV10's, with searches for lower electronic states, 5 runs (1 to 80 atoms): 23 to 74 s each on one H200.", "single points in our DFT code, with searches for lower electronic states, by r²SCAN+rVV10 (79 atoms): 304 s on 16 vCPUs (AMD EPYC).", "r²SCAN+rVV10 relaxation of the solid metal in our DFT code (2 atoms): 20 s on 8 vCPUs (AMD EPYC)."]}